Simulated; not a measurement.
{"formula": "AgCuPtO4", "space_group": "C2/m", "property": "phonon spectrum", "method": {"name": "harmonic phonons by finite displacements in r²SCAN", "program": "The DFT code for the forces and phonopy 4.13 for the interpolation, with our own scripts for the force constants and sums", "known_error": "In our tests on crystals that r²SCAN makes magnetic metals, the highest optical frequency at Γ, without any longitudinal shift, was typically 4% from the measured one and at worst 19% (12 crystals), but it gave a stable ferromagnet (hcp Co) a large imaginary mode in two programs."}, "notes": ["The force constants are from frozen waves at 6 distinct wavevectors, on a superlattice that is at least 11 Å across.", "The electrons are smeared by 0.15 eV, which weakens any anomaly that comes from the Fermi surface.", "The sums over the modes are given whether or not the crystal survives to each temperature, and leave out anharmonicity, thermal expansion, the electrons' part and the spins' part.", "The k-points can move a metal's low modes far: in our tests a denser mesh raised one by half in one metal, and made a large imaginary one real in another.", "The spectrum is that of this magnetic state, and weak moments that the real metal lacks could hide an instability.", "An instability that the Fermi surface causes between the calculated wavevectors could be missed, as could a weak one to a uniform strain.", "The Debye temperature is that of a Debye spectrum with the same mean frequency, and can lie far from the usual one, which rests on the sound waves.", "The dispersion's lines are in the reciprocal axes of the conventional cell, and run from Γ up to the wave that doubles the primitive cell. A point with * is interpolated, which is least sure for the lowest branches, and can make a real mode imaginary.", "Wavevectors q are in the reciprocal axes of the conventional cell.", "The values leave out spin–orbit coupling.", "The remaining notes are on the crystal's structure and ground state.", "r²SCAN binds monovalent Cu in oxides too weakly against divalent Cu and the metal, by about 0.1 eV for each Cu atom in our test against measurement. So it makes Cu₂O unstable against CuO and Cu, though the real one is stable.", "Without a U, r²SCAN can turn an insulating oxide or halide with moments into a metal.", "r²SCAN can give a metal moments that are too large, or that the real one lacks, and can choose the wrong order."], "caution": "Some of these results are doubtful; see the notes after them.", "values": {"has_imaginary_modes": false, "highest_frequency_cm-1": 632, "optical_frequencies_at_gamma_cm-1": [98, 105, 106, 109, 114, 122, 134, 139, 148, 198, 200, 229, 242, 256, 264, 277, 303, 305, 347, 418, 435, 436, 441, 473, 484, 489, 504, 514, 530, 534, 538, 539, 543, 562, 571, 572, 591, 591, 631], "frequencies_at_zone_boundary_cm-1": {"q = (1, 0, 1/2)": [37, 47, 84, 88, 96, 111, 111, 126, 136, 136, 163, 168, 189, 193, 206, 244, 249, 250, 275, 337, 372, 386, 392, 394, 436, 456, 464, 489, 499, 515, 515, 526, 535, 536, 541, 548, 561, 561, 574, 579, 594, 632], "q = (0, 0, 1/2)": [51, 52, 79, 87, 94, 100, 118, 122, 131, 142, 158, 166, 174, 204, 211, 235, 242, 250, 295, 300, 319, 334, 404, 442, 447, 450, 475, 477, 497, 510, 515, 518, 520, 523, 532, 558, 567, 568, 575, 584, 593, 630], "q = (1/2, 1/2, 0)": [56, 64, 74, 76, 102, 107, 118, 122, 127, 138, 148, 171, 186, 187, 208, 235, 244, 271, 277, 313, 321, 339, 410, 431, 438, 458, 465, 482, 500, 505, 520, 529, 539, 544, 546, 549, 553, 559, 577, 584, 609, 611], "q = (1/2, 1/2, 1/2)": [66, 72, 77, 88, 101, 111, 117, 124, 136, 149, 162, 176, 182, 201, 207, 208, 238, 271, 276, 296, 339, 376, 391, 419, 441, 467, 470, 495, 498, 507, 515, 533, 534, 543, 544, 550, 552, 560, 575, 581, 603, 606], "q = (1, 0, 0)": [68, 72, 75, 78, 101, 104, 109, 119, 120, 152, 160, 163, 171, 202, 206, 217, 228, 267, 300, 327, 347, 392, 404, 412, 431, 450, 469, 470, 495, 503, 514, 518, 522, 529, 548, 556, 559, 574, 579, 579, 589, 630]}, "dispersion_cm-1": {"(ζ, 0, 0)": {"ζ = 0": [0, 0, 0, 98, 105, 106, 109, 114, 122, 134, 139, 148, 198, 200, 229, 242, 256, 264, 277, 303, 305, 347, 418, 435, 436, 441, 473, 484, 489, 504, 514, 530, 534, 538, 539, 543, 562, 571, 572, 591, 591, 631], "ζ = 1/2*": [41, 42, 75, 85, 96, 101, 112, 115, 125, 143, 145, 154, 181, 207, 214, 233, 237, 264, 304, 312, 329, 341, 419, 429, 437, 445, 468, 482, 489, 499, 515, 521, 524, 540, 545, 557, 562, 569, 573, 588, 589, 630], "ζ = 1": [68, 72, 75, 78, 101, 104, 109, 119, 120, 152, 160, 163, 171, 202, 206, 217, 228, 267, 300, 327, 347, 392, 404, 412, 431, 450, 469, 470, 495, 503, 514, 518, 522, 529, 548, 556, 559, 574, 579, 579, 589, 630]}, "(0, ζ, 0)": {"ζ = 0": [0, 0, 0, 98, 105, 106, 109, 114, 122, 134, 139, 148, 198, 200, 229, 242, 256, 264, 277, 303, 305, 347, 418, 435, 436, 441, 473, 484, 489, 504, 514, 530, 534, 538, 539, 543, 562, 571, 572, 591, 591, 631], "ζ = 1/2*": [54, 64, 75, 92, 101, 107, 107, 126, 130, 131, 146, 170, 177, 196, 216, 235, 238, 274, 278, 314, 322, 343, 413, 427, 439, 452, 466, 489, 494, 510, 512, 524, 542, 545, 550, 552, 555, 563, 575, 577, 610, 610], "ζ = 1": [68, 72, 75, 78, 101, 104, 109, 119, 120, 152, 160, 163, 171, 202, 206, 217, 228, 267, 300, 327, 347, 392, 404, 412, 431, 450, 469, 470, 495, 503, 514, 518, 522, 529, 548, 556, 559, 574, 579, 579, 589, 630]}, "(0, 0, ζ)": {"ζ = 0": [0, 0, 0, 98, 105, 106, 109, 114, 122, 134, 139, 148, 198, 200, 229, 242, 256, 264, 277, 303, 305, 347, 418, 435, 436, 441, 473, 484, 489, 504, 514, 530, 534, 538, 539, 543, 562, 571, 572, 591, 591, 631], "ζ = 1/4*": [30, 31, 70, 94, 96, 103, 113, 115, 130, 133, 149, 155, 185, 205, 224, 242, 242, 256, 294, 303, 308, 332, 421, 437, 437, 447, 475, 482, 490, 501, 514, 522, 522, 536, 543, 558, 559, 567, 576, 580, 597, 630], "ζ = 1/2": [51, 52, 79, 87, 94, 100, 118, 122, 131, 142, 158, 166, 174, 204, 211, 235, 242, 250, 295, 300, 319, 334, 404, 442, 447, 450, 475, 477, 497, 510, 515, 518, 520, 523, 532, 558, 567, 568, 575, 584, 593, 630]}}, "density_of_states": {"bin_width_cm-1": 40, "percent_of_modes": [1, 6, 11, 10, 4, 8, 4, 4, 4, 1, 6, 7, 9, 13, 10, 3]}, "mean_frequency_cm-1": 340, "mean_frequency_by_element_cm-1": {"Ag": 111, "Cu": 243, "Pt": 193, "O": 459}, "debye_temperature_of_the_mean_frequency_K": 653, "widest_gap_cm-1": 0, "zero_point_energy_meV_per_atom": 63.3, "vibrational_free_energy_meV_per_atom": {"50 K": 63, "100 K": 61, "200 K": 50, "298 K": 32, "600 K": -59, "1000 K": -237}, "vibrational_entropy_J_per_K_mol_atoms": {"50 K": 1.9, "100 K": 6.0, "200 K": 14.1, "298 K": 21.1, "600 K": 36.2, "1000 K": 48.4}, "isochoric_heat_capacity_J_per_K_mol_atoms": {"50 K": 3.8, "100 K": 8.4, "200 K": 15.4, "298 K": 19.4, "600 K": 23.3, "1000 K": 24.3}, "isochoric_specific_heat_at_298_K_J_per_g_K": 0.315, "mean_on_site_force_constant_N_per_m": {"Ag": 95, "Cu": 275, "Pt": 633, "O": 215}, "rms_displacement_along_one_axis_at_298_K_Å": {"Ag": 0.095, "Cu": 0.075, "Pt": 0.065, "O": 0.085}, "rms_displacement_along_one_axis_at_0_K_Å": {"Ag": 0.04, "Cu": 0.038, "Pt": 0.026, "O": 0.053}, "rms_displacement_by_axis_at_298_K_Å": {"Ag": {"a": 0.09, "b": 0.093, "c": 0.096}, "Cu": {"a": 0.077, "b": 0.072, "c": 0.075}, "Pt": {"a": 0.068, "b": 0.056, "c": 0.07}, "O": {"a": 0.088, "b": 0.078, "c": 0.085}}}, "structure": {"cell": {"a": 10.533, "b": 6.314, "c": 5.823, "beta": 119.67}, "sites": [["Ag", "4i", 0.4107, 0, 0.6207], ["Cu", "2a", 0, 0, 0], ["Cu", "2c", 0, 0, 0.5], ["Pt", "4e", 0.25, 0.25, 0], ["O", "4i", 0.2229, 0, 0.1932], ["O", "4i", 0.274, 0, 0.8089], ["O", "8j", 0.0341, 0.2, 0.7651]], "relaxed_in": "r²SCAN", "starting_structure": "a calculated one from the Alexandria database"}, "ground_state": {"method": "r²SCAN", "program": "dft", "energy_above_hull_meV_per_atom": 12, "magnetic_order": "antiferromagnetic"}, "notes_on_the_results": {"notes": ["The zone's boundary is listed only where a wave doubles the cell. The softest mode there has 51% of its kinetic energy on Pt, 28% on Ag and 14% on O.", "The spectrum has no gap wider than 6 cm⁻¹.", "It's calculated as a metal, without LO–TO splitting, so if the real crystal has a gap, the top of each band of modes may be too low.", "The forces are those of its calculated antiferromagnetic order at 0 K.", "The remaining notes are on the crystal's structure and ground state.", "The crystal's relaxation began in space group Imma with 14 atoms in the primitive cell, and didn't keep that symmetry.", "Against the structure on which the magnetic orders were first compared, the lowest one's relaxation strains the crystal by up to 3.4% and shifts atoms by up to 0.24 Å."]}, "run_times": {"this_property": ["r²SCAN single point, 120 runs (spin-polarised): from 44 s (28 atoms, 120 k-points) to 3.9 min (56 atoms, 60 k-points) on 16 vCPUs (AMD EPYC), summing to 4.8 h.", "phonopy, phonon spectrum and thermal properties from given force constants (14 atoms): 2 s on 4 vCPUs (AMD EPYC).", "phonopy, phonon density of states from given force constants (14 atoms): 2 s on 4 vCPUs (AMD EPYC).", "phonopy, phonon dispersion from given force constants (14 atoms): 2 s on 4 vCPUs (AMD EPYC).", "Together these used 77 vCPU-hours."]}}